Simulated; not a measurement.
{"formula": "Sc2GeTe4", "space_group": "C2/m", "property": "point defect", "of": {"defect": "interstitial Te"}, "method": {"name": "r²SCAN+rVV10 supercell at one k-point, searched from several starting structures in PBEsol, corrected for its size, and set against HSE06's band edges", "program": "VASP 6.6.1, with our DFT code for the band edges and the permittivity, and pydefect 0.10.1 for the correction"}, "notes": ["Charges from 0 to −2 were calculated, in a supercell of 56 atoms whose images lie 11.0 Å apart. There, at one mean-value k-point, away from Γ, VASP relaxed nine defect structures with PBEsol, and then, with r²SCAN+rVV10, the best at each charge that the defect held. A relaxation stops, often at its first step in the second functional, once it is predicted to gain under 4 meV more in the first or 8 meV in the second, and that gain is counted. One that runs out of steps may have up to 50 meV left. The size correction (after Kumagai and Oba) uses a static permittivity of 24 to 72 by axis.", "Only its likeliest places were calculated, so a lower one may have been missed. Only the nearest neighbours are listed, so longer bonds may be left out.", "The remaining notes are on the crystal's structure and ground state.", "With spin–orbit coupling a gap in r²SCAN+rVV10 is usually too narrow, so it needn't be nearer the real one than the gap without."], "caution": "Some of these results are doubtful; see the notes after them.", "values": {"host_band_gap_eV": 0.8, "stable_charges": [0], "further_charges_may_be_stable": true, "transition_levels": [], "formation_energy_with_fermi_level_at_valence_band_top_eV": {"0": 1.85, "-2": 4.39}, "formation_energy_with_fermi_level_in_mid_gap_eV": 1.85, "growth_for_these_energies": {"favours_the_defect": "most", "chemical_potentials_from_elements_at_0_K_eV": {"Te": 0.0}, "in_equilibrium_with": ["the phases into which the crystal would decompose, in its place", "elemental Te"]}, "opposite_growth": {"chemical_potentials_from_elements_at_0_K_eV": {"Te": -0.14}, "in_equilibrium_with": ["the phases into which the crystal would decompose, in its place", "elemental Ge", "solid GeTe from Alexandria"], "adds_to_formation_energy_eV": 0.14}}, "structure": {"cell": {"a": 15.418, "b": 4.139, "c": 7.21, "beta": 116.27}, "sites": [["Sc", "4i", 0.2596, 0, 0.2782], ["Ge", "2a", 0, 0, 0], ["Te", "4i", 0.1211, 0, 0.4554], ["Te", "4i", 0.3653, 0, 0.0242]], "relaxed_in": "r²SCAN+rVV10", "starting_structure": "a calculated one from the Alexandria database"}, "ground_state": {"method": "r²SCAN+rVV10", "program": "our DFT code", "energy_above_hull_meV_per_atom": 52, "magnetic_order": "none"}, "notes_on_the_results": {"notes": ["Aligned by the mean electrostatic potential, HSE06's valence-band top lies 0.12 eV below r²SCAN+rVV10's, and its conduction-band bottom 0.21 eV above r²SCAN+rVV10's, whose gap is 0.47 eV with the supercell's settings. These values leave out spin–orbit coupling, which narrows the ground state's gap by 0.12 eV. Unless it is said below, a deep level stays put while those edges move, so its depth changes by that edge's shift.", "The defect is neutral at every Fermi level, with no level in the gap. No negative state was found to be stable in the gap (though the crossing (0/−2) lies only 0.47 eV inside the conduction band).", "At a charge of 0, it has 2 Te at 2.73 to 3.15 Å, 2 Sc at 2.76 to 2.99 Å and 1 Ge at 3.32 Å, and one Te atom has moved 1.4 Å away from it.", "These energies put the crystal 52 meV per atom above its competing phases of other formulas, so it is taken as level with them, which narrows the chemical potentials' range or fixes them.", "No run was made at a positive charge, since the search stops where PBEsol shows no level of the defect's own for more holes, so such a state isn't ruled out.", "No growth is in equilibrium with so unstable a crystal. Its own atoms' chemical potentials are on average 0.05 eV higher than those that are used, and one element's may be many times that, which would shift the formation energies, but not the levels.", "The remaining notes are on the crystal's structure and ground state.", "In r²SCAN+rVV10, a gap as narrow as this crystal's is often half the real one, or less."], "on_the_method": {"known_error": "This sort of defect wasn't checked systematically, but donors' levels deeper than 0.1 eV were 0.4 eV from measured ones on average, and anion vacancies' 0.6 eV; formation energies were 0.5 eV off for Schottky and Frenkel pairs, nearly all in halides, and a like calculation of neutral oxygen vacancies was 0.8 eV off."}}, "run_times": {"this_property": ["Our DFT code, r²SCAN single point, 2 runs (7 atoms): 8 s (48 k-points) and 14 s (200 k-points) on 4 vCPUs.", "Our DFT code, r²SCAN single point with band energies, 3 runs (7 atoms, 135 k-points): from 15 s (bands at 205 k-points) to 39 s (bands at 52 k-points) on 4 vCPUs, summing to 74 s.", "Our DFT code, HSE06 single point with band energies (7 atoms, 80 k-points, bands at 5 k-points): 1.9 min on 16 vCPUs (AMD EPYC).", "Our DFT code, r²SCAN single point with band energies (7 atoms, 108 k-points, bands at 4 k-points): 11 s on 4 vCPUs (AMD EPYC).", "Our DFT code, r²SCAN DFPT Γ-point phonons, permittivity and Born charges with their ground state (7 atoms, 135 k-points, 525-point k-mesh for the density and further k-points of its own for the field's response): 1.7 min on 16 vCPUs (Intel Xeon).", "pydefect, finite-size charge corrections, 5 runs: 2 to 3 s each on 4 vCPUs (AMD EPYC), summing to 13 s.", "Its runs, timed or not, include those on the perfect crystal, and any on an element, but not those behind its hull of competing phases."]}}